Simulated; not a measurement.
{"material": "amorphous Al₀.₉Zr₀.₁O₁.₃₃N₀.₁₅ on SiGe", "family": "amorphous insulators on silicon, germanium and other cubic channels", "design": {"channel": "SiGe", "host": "Al", "guest": "Zr", "share": 0.1, "nitrogen": 0.1}, "what": "one periodic stack of amorphous Al₀.₉Zr₀.₁O₁.₃₃N₀.₁₅ and SiGe(001), with two interfaces", "formula": "Al52Zr6Ge44N10O91Si44", "method": "A stack is periodic, with two abrupt interfaces on SiGe(001), and has no native oxide, interlayer, hydrogen or fixed charge. The insulator has just enough extra anions to take the electrons of the faces' cut bonds. The channel is an unstrained, ordered cell of eight atoms, and not a random alloy. The insulator was melted and quenched between the faces by the learned potential PET-MAD, with every mass set to 25 u, under restraints that keep the channel whole, its back bonds free of anions, the anions apart and the film unpolarised. Then r²SCAN relaxed it for up to about eight steps at one k-point, with the channel's inner planes held, and lined up the two sides by the potentials at their atoms. The insulator's edges are medians over 6 cells of the glass alone, which PET-MAD quenched and r²SCAN relaxed. They are from PBE0 with 1/ε∞ of exact exchange, in one snapshot of PET-MAD's zero-point and 300 K vibrations. The channel's edges are HSE06's at r²SCAN's lattice, with the valence edge raised as spin–orbit coupling raises r²SCAN's. The code is our DFT code, but for the channel's lattice and spin–orbit shift and the glass's ε∞, which are VASP's.", "check_against_measurements": {"summary": "This method failed its check, against internal photoemission from one group on 12 channels and photoemission from seven groups on silicon. Between channels, a change in the insulator's conduction edge over the channel's valence edge was 0.68 eV off (root mean square), where 0.5 was allowed and predicting no change gives 0.70. A change of insulator was 0.69 eV off for electrons, against 0.64, and 0.87 for holes, against 0.92. Without silica, both were about twice as far off as predicting no change. Against internal photoemission, the conduction edges of insulators other than silica lay 0.5 eV too low on silicon, on average, and 0.5 eV too high on germanium. Barriers for holes were 0.7 eV too high on average, and Al₂O₃'s and HfO₂'s on silicon 0.9 to 2.3 eV too high. Nine of the alloy channels weren't compared, SiGe among them. The channel's gap, which the barrier for electrons subtracts, is unchecked, as are the density, the permittivity and the bonds.", "properties": {}}, "caveats": ["The potential feels no long-range field, and it sets where the ions near the interface end up, and so the interface's dipole. Melting eight pairs again in r²SCAN moved their mean barriers by up to 0.7 eV, and the standard errors leave that out.", "A stack has a gap if r²SCAN gives it over 0.3 eV at its one k-point. The others are averaged in, and the mean is unsound if they are the majority.", "By our own rule, a cell is partly crystallised if its cations' strongest Bragg peak is over half a perfect crystal's. Glassy ones have 0.15 to 0.4 of it, and some lie between.", "The hybrid's gaps of these glasses can miss those of real films by about 2 eV either way. Silica's is 9.9 eV against a measured 8.9 (Afanas'ev and Stesmans, 2000)."], "this_stack": {"electron_barrier_ev": 1.701, "hole_barrier_ev": 3.953, "r2scan_gap_at_one_k_point_ev": 0.367}, "mean_of_all_stacks": {"electron_barrier_ev": 2.178, "hole_barrier_ev": 3.475, "percent_with_a_gap": 100.0}, "partly_crystallised": false, "strongest_bragg_peak_of_the_cations": 0.166, "mean_atom_of_the_channel_faces": {"bonds_to_insulator_anions": 2.0, "bonds_to_insulator_cations": 0.125, "bonds_along_the_face": 0.0, "share_with_under_four_bonds": 0.062}, "largest_force_left_ev_angstrom": 0.186, "quench_ps": 13.8, "structure_from_learned_potential": {"lattice_angstrom": [[11.106, 0.0, 0.0], [0.0, 11.106, 0.0], [0.0, 0.0, 30.809]], "sites_fractional": [["Si", 0.043, 0.0109, 0.4533], ["Ge", 0.2381, 0.2415, 0.453], ["Si", 0.0032, 0.5347, 0.4573], ["Ge", 0.2407, 0.7119, 0.4515], ["Si", 0.5219, 0.0237, 0.4713], ["Ge", 0.7515, 0.2568, 0.4628], ["Si", 0.5467, 0.5293, 0.4461], ["Ge", 0.7418, 0.7499, 0.435], ["Si", 0.1065, 0.3798, 0.411], ["Ge", 0.3966, 0.1298, 0.4103], ["Si", 0.1388, 0.8724, 0.4065], ["Ge", 0.3876, 0.6178, 0.4035], ["Si", 0.6371, 0.3703, 0.4059], ["Ge", 0.8772, 0.1195, 0.4129], ["Si", 0.6066, 0.8953, 0.4062], ["Ge", 0.8931, 0.6296, 0.4], ["Si", 0.9981, 0.247, 0.3636], ["Ge", 0.2593, 0.0071, 0.3629], ["Si", 0.014, 0.759, 0.359], ["Ge", 0.2426, 0.4956, 0.3629], ["Si", 0.5074, 0.2546, 0.3611], ["Ge", 0.748, 0.0052, 0.3624], ["Si", 0.501, 0.7554, 0.3605], ["Ge", 0.754, 0.5011, 0.3601], ["Si", 0.1223, 0.125, 0.3154], ["Ge", 0.3778, 0.375, 0.3154], ["Si", 0.1223, 0.625, 0.3154], ["Ge", 0.3778, 0.875, 0.3154], ["Si", 0.6223, 0.125, 0.3154], ["Ge", 0.8778, 0.375, 0.3154], ["Si", 0.6223, 0.625, 0.3154], ["Ge", 0.8778, 0.875, 0.3154], ["Si", 0.0027, 0.0, 0.2704], ["Ge", 0.2472, 0.25, 0.2704], ["Si", 0.0027, 0.5, 0.2704], ["Ge", 0.2472, 0.75, 0.2704], ["Si", 0.5027, 0.0, 0.2704], ["Ge", 0.7472, 0.25, 0.2704], ["Si", 0.5027, 0.5, 0.2704], ["Ge", 0.7472, 0.75, 0.2704], ["Si", 0.1223, 0.375, 0.2253], ["Ge", 0.3778, 0.125, 0.2253], ["Si", 0.1223, 0.875, 0.2253], ["Ge", 0.3778, 0.625, 0.2253], ["Si", 0.6223, 0.375, 0.2253], ["Ge", 0.8778, 0.125, 0.2253], ["Si", 0.6223, 0.875, 0.2253], ["Ge", 0.8778, 0.625, 0.2253], ["Si", 0.0027, 0.25, 0.1802], ["Ge", 0.2472, 0.0, 0.1802], ["Si", 0.0027, 0.75, 0.1802], ["Ge", 0.2472, 0.5, 0.1802], ["Si", 0.5027, 0.25, 0.1802], ["Ge", 0.7472, 0.0, 0.1802], ["Si", 0.5027, 0.75, 0.1802], ["Ge", 0.7472, 0.5, 0.1802], ["Si", 0.1223, 0.125, 0.1352], ["Ge", 0.3778, 0.375, 0.1352], ["Si", 0.1223, 0.625, 0.1352], ["Ge", 0.3778, 0.875, 0.1352], ["Si", 0.6223, 0.125, 0.1352], ["Ge", 0.8778, 0.375, 0.1352], ["Si", 0.6223, 0.625, 0.1352], ["Ge", 0.8778, 0.875, 0.1352], ["Si", 0.9981, 0.0038, 0.0895], ["Ge", 0.2421, 0.2574, 0.0876], ["Si", 0.0044, 0.4973, 0.089], ["Ge", 0.2484, 0.7488, 0.0883], ["Si", 0.5081, 0.9914, 0.0915], ["Ge", 0.756, 0.2497, 0.0898], ["Si", 0.4954, 0.5069, 0.0904], ["Ge", 0.7534, 0.7451, 0.0881], ["Si", 0.1036, 0.3712, 0.0389], ["Ge", 0.3849, 0.1203, 0.0506], ["Si", 0.1094, 0.8702, 0.0467], ["Ge", 0.3781, 0.6283, 0.0391], ["Si", 0.6272, 0.3829, 0.0524], ["Ge", 0.8846, 0.1294, 0.039], ["Si", 0.6225, 0.8677, 0.0438], ["Ge", 0.8745, 0.6098, 0.0417], ["Si", 0.0206, 0.1664, 0.9777], ["Ge", 0.2397, 0.0077, 0.0077], ["Si", 0.9981, 0.7373, 0.9996], ["Ge", 0.2046, 0.5379, 0.995], ["Si", 0.5192, 0.2462, 0.0135], ["Ge", 0.7134, 0.0317, 1.0], ["Si", 0.534, 0.7253, 0.995], ["Ge", 0.7216, 0.4975, 0.9946], ["Al", 0.822, 0.7011, 0.7694], ["O", 0.7382, 0.5496, 0.7507], ["Al", 0.3906, 0.3836, 0.9341], ["O", 0.3637, 0.348, 0.7729], ["O", 0.8484, 0.3424, 0.7869], ["Al", 0.7178, 0.8648, 0.5248], ["O", 0.5135, 0.6246, 0.586], ["O", 0.5725, 0.9143, 0.5113], ["O", 0.7666, 0.2188, 0.8951], ["Al", 0.1967, 0.4925, 0.8838], ["O", 0.1821, 0.0973, 0.8856], ["Al", 0.8257, 0.6027, 0.5361], ["Al", 0.7751, 0.4791, 0.7988], ["O", 0.3124, 0.0677, 0.8123], ["Al", 0.632, 0.2901, 0.919], ["Al", 0.0054, 0.3844, 0.5745], ["O", 0.3465, 0.4981, 0.5542], ["Al", 0.9205, 0.5758, 0.8657], ["Al", 0.1244, 0.7196, 0.9157], ["O", 0.4692, 0.7335, 0.7252], ["Al", 0.152, 0.2422, 0.9055], ["O", 0.0043, 0.0282, 0.9513], ["Al", 0.8913, 0.0908, 0.5787], ["O", 0.0026, 0.9541, 0.5905], ["Al", 0.5923, 0.1871, 0.5482], ["O", 0.6586, 0.4631, 0.8352], ["O", 0.2552, 0.9392, 0.9507], ["O", 0.8753, 0.1421, 0.6348], ["O", 0.0109, 0.2161, 0.5686], ["Al", 0.7138, 0.0668, 0.8904], ["N", 0.8748, 0.8615, 0.7878], ["O", 0.6699, 0.745, 0.7789], ["O", 0.3545, 0.5057, 0.6422], ["Al", 0.5521, 0.9913, 0.6315], ["N", 0.7435, 0.4084, 0.9433], ["O", 0.9211, 0.2322, 0.7122], ["N", 0.9081, 0.9348, 0.6806], ["O", 0.5236, 0.0655, 0.5788], ["Zr", 0.0329, 0.3742, 0.695], ["O", 0.477, 0.8178, 0.96], ["O", 0.2999, 0.575, 0.731], ["O", 0.1032, 0.494, 0.5555], ["Al", 0.1976, 0.0262, 0.7027], ["O", 0.3127, 0.7129, 0.5026], ["O", 0.466, 0.2307, 0.8261], ["O", 0.1652, 0.1423, 0.9867], ["O", 0.6474, 0.6318, 0.4573], ["Al", 0.6422, 0.7156, 0.6037], ["Zr", 0.0207, 0.3406, 0.8142], ["O", 0.5006, 0.4806, 0.4915], ["N", 0.0127, 0.268, 0.9368], ["O", 0.0591, 0.855, 0.895], ["Al", 0.9596, 0.0945, 0.683], ["O", 0.2838, 0.9143, 0.738], ["O", 0.7023, 0.3633, 0.6415], ["O", 0.7482, 0.9925, 0.9431], ["O", 0.7433, 0.6161, 0.6347], ["O", 0.1109, 0.1311, 0.6619], ["Al", 0.9648, 0.8849, 0.7362], ["O", 0.4436, 0.3352, 0.9828], ["O", 0.8972, 0.5186, 0.4937], ["Al", 0.0236, 0.8749, 0.6404], ["Zr", 0.4802, 0.419, 0.8294], ["O", 0.2385, 0.1479, 0.7419], ["O", 0.8068, 0.8148, 0.4817], ["Al", 0.5979, 0.6265, 0.7469], ["O", 0.5012, 0.3203, 0.557], ["Al", 0.528, 0.4942, 0.5468], ["Al", 0.4046, 0.609, 0.6854], ["O", 0.2802, 0.7322, 0.9024], ["Al", 0.958, 0.875, 0.5409], ["Al", 0.7974, 0.241, 0.7487], ["N", 0.1335, 0.598, 0.4739], ["O", 0.938, 0.5143, 0.6881], ["O", 0.9152, 0.4157, 0.8673], ["O", 0.6208, 0.1656, 0.9866], ["O", 0.3987, 0.9392, 0.8761], ["N", 0.3059, 0.7619, 0.8089], ["Al", 0.8712, 0.3301, 0.9147], ["Zr", 0.6399, 0.5706, 0.9032], ["O", 0.2615, 0.4826, 0.9375], ["O", 0.8025, 0.6412, 0.8919], ["O", 0.9576, 0.7145, 0.548], ["O", 0.6354, 0.1119, 0.6587], ["Al", 0.2236, 0.5911, 0.5272], ["O", 0.319, 0.522, 0.8496], ["O", 0.3613, 0.7197, 0.6476], ["Al", 0.051, 0.6344, 0.5854], ["O", 0.6532, 0.999, 0.845], ["Al", 0.2575, 0.4245, 0.7428], ["Al", 0.3793, 0.6697, 0.7677], ["Al", 0.9652, 0.9128, 0.8351], ["O", 0.1115, 0.9324, 0.8103], ["O", 0.6068, 0.1407, 0.4906], ["N", 0.1097, 0.6622, 0.9713], ["Al", 0.8926, 0.9255, 0.9302], ["O", 0.0466, 0.174, 0.8093], ["Al", 0.5876, 0.3814, 0.6858], ["Al", 0.3762, 0.9163, 0.8188], ["O", 0.2691, 0.2762, 0.6022], ["O", 0.2196, 0.3652, 0.6914], ["N", 0.618, 0.6156, 0.9708], ["O", 0.8153, 0.7403, 0.7085], ["Al", 0.8759, 0.6454, 0.6676], ["O", 0.7381, 0.1919, 0.5732], ["O", 0.1454, 0.3552, 0.8639], ["O", 0.0775, 0.6011, 0.88], ["Al", 0.3317, 0.3527, 0.6505], ["O", 0.424, 0.9601, 0.6679], ["Al", 0.1511, 0.0764, 0.7851], ["Al", 0.3783, 0.183, 0.7723], ["Al", 0.4578, 0.9213, 0.7266], ["Al", 0.3207, 0.8674, 0.6377], ["O", 0.2669, 0.2882, 0.5066], ["Al", 0.1302, 0.9851, 0.9182], ["O", 0.2066, 0.6729, 0.5808], ["O", 0.3121, 0.2584, 0.9129], ["O", 0.0489, 0.3543, 0.6299], ["N", 0.651, 0.8593, 0.6307], ["O", 0.9113, 0.8048, 0.965], ["O", 0.9939, 0.7133, 0.6345], ["O", 0.8964, 0.4992, 0.5848], ["Al", 0.121, 0.2159, 0.6136], ["O", 0.4892, 0.5702, 0.7869], ["N", 0.5171, 0.4034, 0.8978], ["Zr", 0.6848, 0.9311, 0.7888], ["O", 0.547, 0.5328, 0.699], ["O", 0.5578, 0.1437, 0.9061], ["O", 0.7427, 0.0974, 0.758], ["Al", 0.3634, 0.6744, 0.8571], ["O", 0.4761, 0.1002, 0.7388], ["O", 0.7218, 0.7259, 0.5531], ["O", 0.3932, 0.0276, 0.4978], ["O", 0.0303, 0.9377, 0.4975], ["O", 0.0698, 0.7679, 0.7413], ["Al", 0.745, 0.8745, 0.6797], ["Al", 0.7322, 0.2084, 0.6303], ["O", 0.8741, 0.9785, 0.8758], ["Al", 0.352, 0.6185, 0.6009], ["O", 0.6627, 0.282, 0.7223], ["O", 0.1039, 0.411, 0.7613], ["O", 0.5097, 0.6693, 0.8764], ["O", 0.3621, 0.888, 0.5848], ["Zr", 0.3993, 0.1321, 0.8752], ["Al", 0.7497, 0.4782, 0.6065], ["Al", 0.3696, 0.8528, 0.9235], ["O", 0.8909, 0.5916, 0.809], ["O", 0.6332, 0.9391, 0.7171], ["O", 0.0562, 0.0233, 0.7347], ["O", 0.8223, 0.9704, 0.546], ["Al", 0.6193, 0.1158, 0.7174], ["O", 0.1289, 0.1251, 0.4616], ["O", 0.4974, 0.9084, 0.7843], ["Al", 0.4405, 0.9571, 0.5456], ["Al", 0.1829, 0.8246, 0.7731], ["Al", 0.3394, 0.3348, 0.5522], ["O", 0.4644, 0.3001, 0.6697], ["O", 0.1759, 0.9099, 0.6582], ["O", 0.6906, 0.4939, 0.5542]]}, "structure_after_r2scan": {"lattice_angstrom": [[11.106, 0.0, 0.0], [0.0, 11.106, 0.0], [0.0, 0.0, 30.809]], "sites_fractional": [["Si", 0.0352, 0.0085, 0.4525], ["Ge", 0.2286, 0.2395, 0.4531], ["Si", 0.9958, 0.5353, 0.4575], ["Ge", 0.2357, 0.7113, 0.4533], ["Si", 0.5086, 0.0184, 0.47], ["Ge", 0.7478, 0.254, 0.4646], ["Si", 0.5409, 0.5262, 0.4465], ["Ge", 0.7368, 0.7462, 0.4363], ["Si", 0.1028, 0.3798, 0.4106], ["Ge", 0.3895, 0.1312, 0.4099], ["Si", 0.1356, 0.8705, 0.4067], ["Ge", 0.3823, 0.6184, 0.4039], ["Si", 0.6351, 0.3682, 0.4066], ["Ge", 0.871, 0.1198, 0.4125], ["Si", 0.6042, 0.8928, 0.4065], ["Ge", 0.8881, 0.6297, 0.3996], ["Si", 0.9961, 0.2454, 0.364], ["Ge", 0.2568, 0.0044, 0.3634], ["Si", 0.0121, 0.7573, 0.3592], ["Ge", 0.241, 0.4944, 0.3628], ["Si", 0.5058, 0.2538, 0.3615], ["Ge", 0.7462, 0.0025, 0.3624], ["Si", 0.4985, 0.7538, 0.3612], ["Ge", 0.7504, 0.4986, 0.3605], ["Si", 0.1223, 0.125, 0.3154], ["Ge", 0.3778, 0.375, 0.3154], ["Si", 0.1223, 0.625, 0.3154], ["Ge", 0.3778, 0.875, 0.3154], ["Si", 0.6223, 0.125, 0.3154], ["Ge", 0.8778, 0.375, 0.3154], ["Si", 0.6223, 0.625, 0.3154], ["Ge", 0.8778, 0.875, 0.3154], ["Si", 0.0027, 0.0, 0.2704], ["Ge", 0.2472, 0.25, 0.2704], ["Si", 0.0027, 0.5, 0.2704], ["Ge", 0.2472, 0.75, 0.2704], ["Si", 0.5027, 0.0, 0.2704], ["Ge", 0.7472, 0.25, 0.2704], ["Si", 0.5027, 0.5, 0.2704], ["Ge", 0.7472, 0.75, 0.2704], ["Si", 0.1223, 0.375, 0.2253], ["Ge", 0.3778, 0.125, 0.2253], ["Si", 0.1223, 0.875, 0.2253], ["Ge", 0.3778, 0.625, 0.2253], ["Si", 0.6223, 0.375, 0.2253], ["Ge", 0.8778, 0.125, 0.2253], ["Si", 0.6223, 0.875, 0.2253], ["Ge", 0.8778, 0.625, 0.2253], ["Si", 0.0027, 0.25, 0.1802], ["Ge", 0.2472, 0.0, 0.1802], ["Si", 0.0027, 0.75, 0.1802], ["Ge", 0.2472, 0.5, 0.1802], ["Si", 0.5027, 0.25, 0.1802], ["Ge", 0.7472, 0.0, 0.1802], ["Si", 0.5027, 0.75, 0.1802], ["Ge", 0.7472, 0.5, 0.1802], ["Si", 0.1223, 0.125, 0.1352], ["Ge", 0.3778, 0.375, 0.1352], ["Si", 0.1223, 0.625, 0.1352], ["Ge", 0.3778, 0.875, 0.1352], ["Si", 0.6223, 0.125, 0.1352], ["Ge", 0.8778, 0.375, 0.1352], ["Si", 0.6223, 0.625, 0.1352], ["Ge", 0.8778, 0.875, 0.1352], ["Si", 0.998, 0.0032, 0.0901], ["Ge", 0.24, 0.2581, 0.0881], ["Si", 0.0027, 0.4965, 0.0893], ["Ge", 0.2476, 0.7483, 0.0886], ["Si", 0.5055, 0.992, 0.0912], ["Ge", 0.7556, 0.2489, 0.0899], ["Si", 0.4936, 0.5065, 0.0905], ["Ge", 0.7506, 0.7454, 0.0889], ["Si", 0.0948, 0.3632, 0.0391], ["Ge", 0.3798, 0.1194, 0.05], ["Si", 0.1059, 0.867, 0.0472], ["Ge", 0.3715, 0.6231, 0.0386], ["Si", 0.6218, 0.3785, 0.0527], ["Ge", 0.8801, 0.124, 0.0395], ["Si", 0.6174, 0.8624, 0.0439], ["Ge", 0.8668, 0.6056, 0.043], ["Si", 0.011, 0.1637, 0.9789], ["Ge", 0.2328, 0.0065, 0.0088], ["Si", 0.9894, 0.7341, 0.0021], ["Ge", 0.1932, 0.5302, 0.9976], ["Si", 0.5207, 0.2367, 0.0133], ["Ge", 0.7149, 0.0182, 0.0006], ["Si", 0.5245, 0.7225, 0.9959], ["Ge", 0.7118, 0.4936, 0.9949], ["Al", 0.8029, 0.6961, 0.7689], ["O", 0.7224, 0.5456, 0.7507], ["Al", 0.3784, 0.3766, 0.9338], ["O", 0.3465, 0.3387, 0.7728], ["O", 0.8332, 0.3355, 0.7858], ["Al", 0.7033, 0.8585, 0.5255], ["O", 0.4988, 0.6148, 0.5868], ["O", 0.5596, 0.9071, 0.5107], ["O", 0.7499, 0.2131, 0.8962], ["Al", 0.1817, 0.4824, 0.8846], ["O", 0.1686, 0.0891, 0.8865], ["Al", 0.8122, 0.5982, 0.5356], ["Al", 0.7616, 0.4728, 0.7982], ["O", 0.293, 0.0592, 0.8122], ["Al", 0.6138, 0.2852, 0.9208], ["Al", 0.9907, 0.3796, 0.574], ["O", 0.3322, 0.4917, 0.5546], ["Al", 0.9068, 0.5693, 0.8658], ["Al", 0.1137, 0.7094, 0.9187], ["O", 0.4496, 0.7261, 0.7258], ["Al", 0.1382, 0.2344, 0.9057], ["O", 0.9945, 0.025, 0.9532], ["Al", 0.8751, 0.0863, 0.5777], ["O", 0.9876, 0.9485, 0.589], ["Al", 0.5775, 0.1814, 0.547], ["O", 0.6436, 0.452, 0.8333], ["O", 0.2518, 0.9383, 0.952], ["O", 0.858, 0.136, 0.6341], ["O", 0.9949, 0.2111, 0.568], ["Al", 0.7011, 0.06, 0.8922], ["N", 0.8528, 0.8604, 0.7845], ["O", 0.6511, 0.7393, 0.7785], ["O", 0.3368, 0.498, 0.6428], ["Al", 0.5293, 0.9828, 0.6298], ["N", 0.7291, 0.4034, 0.9434], ["O", 0.9048, 0.2229, 0.7118], ["N", 0.89, 0.9278, 0.6784], ["O", 0.5069, 0.0608, 0.5773], ["Zr", 0.0156, 0.366, 0.6948], ["O", 0.4687, 0.8126, 0.9599], ["O", 0.2819, 0.5654, 0.7315], ["O", 0.0892, 0.4896, 0.5557], ["Al", 0.1809, 0.0185, 0.7019], ["O", 0.3052, 0.7099, 0.5051], ["O", 0.4489, 0.2205, 0.8264], ["O", 0.1573, 0.1397, 0.987], ["O", 0.6422, 0.628, 0.4582], ["Al", 0.6256, 0.7078, 0.6037], ["Zr", 0.0036, 0.3265, 0.8145], ["O", 0.4876, 0.4801, 0.4912], ["N", 0.9991, 0.263, 0.937], ["O", 0.0467, 0.8468, 0.9043], ["Al", 0.9428, 0.087, 0.6819], ["O", 0.2634, 0.9059, 0.7384], ["O", 0.6843, 0.356, 0.6404], ["O", 0.7438, 0.9837, 0.943], ["O", 0.7277, 0.6081, 0.6345], ["O", 0.0947, 0.1239, 0.6612], ["Al", 0.9455, 0.8741, 0.7333], ["O", 0.4604, 0.3189, 0.976], ["O", 0.8889, 0.517, 0.4934], ["Al", 0.0063, 0.8681, 0.6385], ["Zr", 0.4668, 0.4109, 0.8291], ["O", 0.2207, 0.1397, 0.7417], ["O", 0.7994, 0.8076, 0.4843], ["Al", 0.58, 0.6195, 0.7472], ["O", 0.4873, 0.3153, 0.5568], ["Al", 0.514, 0.4877, 0.5464], ["Al", 0.387, 0.6012, 0.6861], ["O", 0.2681, 0.7257, 0.9038], ["Al", 0.9422, 0.8703, 0.5387], ["Al", 0.7799, 0.2342, 0.7477], ["N", 0.1252, 0.5989, 0.4747], ["O", 0.9199, 0.5054, 0.688], ["O", 0.9002, 0.4083, 0.8664], ["O", 0.6226, 0.1522, 0.9891], ["O", 0.3843, 0.9307, 0.8758], ["N", 0.2862, 0.7527, 0.8094], ["Al", 0.8561, 0.3235, 0.915], ["Zr", 0.6251, 0.5665, 0.9044], ["O", 0.2477, 0.4727, 0.9383], ["O", 0.7888, 0.6341, 0.8923], ["O", 0.9442, 0.7101, 0.548], ["O", 0.6162, 0.1031, 0.6577], ["Al", 0.2119, 0.5876, 0.5278], ["O", 0.3033, 0.5146, 0.8503], ["O", 0.3451, 0.7116, 0.648], ["Al", 0.0369, 0.6291, 0.5851], ["O", 0.6455, 0.9918, 0.8457], ["Al", 0.2393, 0.4147, 0.7432], ["Al", 0.3607, 0.6606, 0.7682], ["Al", 0.94, 0.9239, 0.8288], ["O", 0.092, 0.9227, 0.8101], ["O", 0.5908, 0.1352, 0.4903], ["N", 0.099, 0.6542, 0.9742], ["Al", 0.8917, 0.9146, 0.9299], ["O", 0.0237, 0.1574, 0.8092], ["Al", 0.5705, 0.375, 0.6849], ["Al", 0.3556, 0.9079, 0.819], ["O", 0.253, 0.2698, 0.6024], ["O", 0.202, 0.3566, 0.6915], ["N", 0.608, 0.6117, 0.9716], ["O", 0.8004, 0.7347, 0.7078], ["Al", 0.8599, 0.6374, 0.6673], ["O", 0.7221, 0.1854, 0.5726], ["O", 0.1311, 0.3453, 0.8632], ["O", 0.0633, 0.5924, 0.8821], ["Al", 0.3142, 0.3452, 0.6507], ["O", 0.4038, 0.9533, 0.6685], ["Al", 0.1346, 0.066, 0.7843], ["Al", 0.3608, 0.1748, 0.7725], ["Al", 0.4388, 0.9136, 0.7266], ["Al", 0.3035, 0.8583, 0.6376], ["O", 0.2546, 0.2813, 0.5072], ["Al", 0.1215, 0.9793, 0.9213], ["O", 0.193, 0.6678, 0.5815], ["O", 0.2987, 0.2517, 0.9131], ["O", 0.033, 0.3475, 0.6296], ["N", 0.6301, 0.8515, 0.6307], ["O", 0.8969, 0.8027, 0.9699], ["O", 0.978, 0.7054, 0.6343], ["O", 0.8811, 0.493, 0.5842], ["Al", 0.1045, 0.2094, 0.6131], ["O", 0.4722, 0.5639, 0.7875], ["N", 0.5029, 0.4011, 0.8966], ["Zr", 0.663, 0.9254, 0.7883], ["O", 0.5295, 0.5254, 0.6994], ["O", 0.542, 0.1363, 0.9075], ["O", 0.7228, 0.0917, 0.7574], ["Al", 0.348, 0.6662, 0.8579], ["O", 0.4587, 0.0919, 0.7389], ["O", 0.707, 0.7195, 0.5537], ["O", 0.3783, 0.0158, 0.4958], ["O", 0.0188, 0.9379, 0.4972], ["O", 0.0494, 0.7574, 0.7415], ["Al", 0.726, 0.8682, 0.6788], ["Al", 0.7134, 0.2, 0.6294], ["O", 0.8681, 0.9721, 0.8756], ["Al", 0.3376, 0.6099, 0.6014], ["O", 0.6454, 0.2754, 0.7212], ["O", 0.0866, 0.3991, 0.762], ["O", 0.4955, 0.6643, 0.8763], ["O", 0.3581, 0.883, 0.5864], ["Zr", 0.3846, 0.1236, 0.8759], ["Al", 0.7342, 0.4709, 0.6056], ["Al", 0.3595, 0.8461, 0.924], ["O", 0.8737, 0.5889, 0.8093], ["O", 0.6145, 0.9318, 0.7167], ["O", 0.0393, 0.0124, 0.7333], ["O", 0.8066, 0.966, 0.5457], ["Al", 0.6003, 0.1088, 0.7162], ["O", 0.1206, 0.1231, 0.4606], ["O", 0.4767, 0.9014, 0.7846], ["Al", 0.4268, 0.9491, 0.544], ["Al", 0.163, 0.8142, 0.7729], ["Al", 0.3255, 0.3288, 0.5527], ["O", 0.4472, 0.293, 0.6697], ["O", 0.1587, 0.9013, 0.6574], ["O", 0.6766, 0.4885, 0.5533]]}, "definitions": "The barrier for holes is the channel's valence edge less the insulator's, and that for electrons is the insulator's conduction edge less the channel's. By our own rule, the glass's valence edge passes over one filled level for every 20 anions, which in oxides usually puts it 0.2 to 0.7 eV under the highest, and with nitrogen can put it further. Its conduction edge passes over up to as many empty levels that are spread over fewer than ten atoms.", "run_times": ["r²SCAN and HSE06 on the channel's crystal in our DFT code (8 atoms): 40 s on 16 vCPUs (AMD EPYC).", "melt, quench and vibrations of the glass with PET-MAD, 6 runs (124 atoms): 1,903 to 2,320 s each on 4 vCPUs (AMD EPYC).", "r²SCAN relaxation of the glass in our DFT code, 6 runs (124 atoms): 121 to 415 s each on 16 vCPUs (AMD EPYC, Intel Xeon).", "levels of the glass in our DFT code, once with HSE06 and twice with dielectric-dependent PBE0, 6 runs (124 atoms): 159 to 319 s each on 16 vCPUs (AMD EPYC, Intel Xeon).", "melt and quench of the insulator on the channel with PET-MAD, 10 runs (247 atoms): 675 to 2,429 s each on 16 vCPUs (AMD EPYC, Intel Xeon).", "r²SCAN relaxation of the stack in our DFT code, 10 runs (247 atoms): 156 to 357 s each on 16 vCPUs (AMD EPYC, Intel Xeon)."]}